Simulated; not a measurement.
{"formula": "BaSr2O3", "space_group": "P-3m1", "property": "Raman spectrum", "method": {"name": "harmonic modes at Γ, from force constants, Born charges and Raman tensors by perturbation theory in r²SCAN, with Placzek's formula for a powder's areas at 532 nm and 300 K, off resonance", "program": "The DFT code, with our own scripts for the modes, their symmetries and their areas", "known_error": "In our tests on 40 insulators, half of 110 measured Raman lines were met within 1.4%, and nine in ten within 7%; the line of largest area was the one that is measured strongest in 8 of 10 crystals (whose spectra we took from memory), and no efficiency was set against a measured one."}, "notes": ["Strongest means of largest area. Widths aren't calculated, and a narrow line may stand taller.", "Only a few kinds of bond are examined in naming a mode's motion, so it may also stretch others.", "The remaining notes are on the crystal's structure and ground state.", "The gap in r²SCAN is typically 20 to 30% too narrow, by our tests."], "caution": "Some of these results are doubtful; see the notes after them.", "structure": {"cell": {"a": 3.731, "c": 9.195}, "sites": [["Ba", "1a", 0, 0, 0], ["Sr", "2d", "1/3", "2/3", 0.3404], ["O", "1b", 0, 0, 0.5], ["O", "2d", "1/3", "2/3", 0.8189]], "relaxed_in": "r²SCAN", "starting_structure": "a calculated one from the Open Quantum Materials Database"}, "values": {"lines_allowed_by_symmetry": 4, "strongest_line_cm-1": 433, "strongest_line_percent_of_area": 52, "strongest_line_efficiency_1e-9_per_cm_per_sr": 17, "total_efficiency_1e-9_per_cm_per_sr": 33, "lines": [{"frequency_cm-1": 90, "symmetry": "Eg", "area_percent_of_strongest": 9, "kinetic_energy_and_motion": "Sr 98%"}, {"frequency_cm-1": 185, "symmetry": "A1g", "area_percent_of_strongest": 9, "kinetic_energy_and_motion": "Sr 93%"}, {"frequency_cm-1": 231, "symmetry": "Eg", "area_percent_of_strongest": 76, "kinetic_energy_and_motion": "O 98%; stretches Sr–O and Ba–O"}, {"frequency_cm-1": 433, "symmetry": "A1g", "area_percent_of_strongest": 100, "kinetic_energy_and_motion": "O 93%"}], "optical_modes_by_where_symmetry_allows_them": {"Raman": "2A1g + 2Eg", "infrared": "3A2u + 3Eu"}, "mean_electronic_permittivity": 3.68}, "ground_state": {"method": "r²SCAN", "program": "dft", "energy_above_hull_meV_per_atom": 20, "magnetic_order": "none"}, "notes_on_the_results": {"notes": ["The line at 231 cm⁻¹ is 76% as strong as the strongest, so the calculation's error could make them change places.", "In the vibration at 433 cm⁻¹, with the largest move of an atom taken as 0.1 Å, the first-order changes of length include −0.01 to +0.06 Å for Sr–O (2.61 Å long) and −0.06 Å for Ba–O (2.72 Å long).", "For the three strongest lines, the sites with at least 15% of the kinetic energy are: O2 (93%) in the A1g line at 433 cm⁻¹; O2 (98%) in the Eg line at 231 cm⁻¹; Sr (98%) in the Eg line at 90 cm⁻¹. An element's sites are numbered in the structure's order.", "A separate calculation of its harmonic spectrum, by frozen waves, found no imaginary mode at its own wavevectors."]}, "run_times": {"this_property": ["r²SCAN DFPT Γ-point phonons, permittivity and Born charges with their ground state (6 atoms, 72 k-points, further k-points of its own for the field's response): 23 s on 4 vCPUs (Intel Xeon Platinum 8488C).", "r²SCAN DFPT Raman tensors and χ⁽²⁾ with their ground state (6 atoms, 50 k-points, 147-point k-mesh for the density and further k-points of its own for the field's response): 21 s on 16 vCPUs (AMD EPYC).", "Together these used 7.1 vCPU-minutes."]}}